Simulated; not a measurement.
{"formula": "Mg6NiCoO8", "space_group": "P4/mmm", "property": "effective masses", "method": {"name": "r²SCAN+U without spin–orbit coupling or phonons, as the bare bands' conductivity masses, averaged over each edge's carriers at 300 K", "program": "The DFT code and BoltzTraP2 26.3.1"}, "notes": ["A carrier's mass is the harmonic mean over directions.", "The distance to the next band is the least at one k-point, among the states within 0.1 eV of the edge.", "The masses are averaged over magnetic domains.", "The moments are held in their order, which a real crystal may have lost at 300 K. Another order, even of nearly the same energy, can halve or double a heavy mass.", "Values are capped at 50 mₑ. A heavier mass is only rough, and the interpolation's noise can make it far too light.", "The calculated cell is nearly 16 copies of a smaller one. That folds the bands, so the next band can be the same one, brought from another wavevector.", "These masses can depend strongly on the U, and with the same U two codes differed by a quarter in one of our tests. Real carriers in such a crystal may hop as small polarons, which are left out.", "The remaining notes are on the crystal's structure and ground state.", "In our tests on oxides, the gap in r²SCAN with a U missed measured ones by 0.5 eV on average, and was about as often too wide as too narrow.", "r²SCAN+U can choose the wrong magnetic order, or give one to a crystal that really has none."], "caution": "Some of these results are doubtful; see the notes after them.", "values": {"electron_mass_mₑ": 43, "electron_masses_by_direction_mₑ": {"in the ab plane": 34, "along c": "over 50"}, "electron_density_of_states_mass_mₑ": 19, "effective_density_of_conduction_states_at_300_K_per_cm3": 2.1e+21, "distance_to_the_next_conduction_band_of_its_spin_eV": 0.01, "hole_mass_mₑ": 4.7, "hole_masses_by_direction_mₑ": {"in the ab plane": 3.3, "along c": 37}, "hole_density_of_states_mass_mₑ": 5.3, "effective_density_of_valence_states_at_300_K_per_cm3": 3.1e+20, "distance_to_the_next_valence_band_of_its_spin_eV": 0.07}, "structure": {"cell": {"a": 4.206, "c": 8.416}, "sites": [["Mg", "1a", 0, 0, 0], ["Mg", "1b", 0, 0, 0.5], ["Mg", "4i", 0, 0.5, 0.2488], ["Ni", "1c", 0.5, 0.5, 0], ["Co", "1d", 0.5, 0.5, 0.5], ["O", "2e", 0, 0.5, 0.5], ["O", "2f", 0, 0.5, 0], ["O", "2g", 0, 0, 0.2501], ["O", "2h", 0.5, 0.5, 0.2476]], "relaxed_in": "r²SCAN+U (U = 2.4 eV on Ni and 2.3 eV on Co)", "starting_structure": "a calculated one from the Materials Project"}, "ground_state": {"method": "r²SCAN+U", "program": "dft", "energy_above_hull_meV_per_atom": 0, "magnetic_order": "antiferromagnetic"}, "notes_on_the_results": {"notes": ["Electrons: 33.6 mₑ in the ab plane and 93 along c, with a harmonic mean of 42.7. Their density-of-states mass, with all bands and valleys, is 19.1 mₑ. At the edge's own wavevector, the next band of its spin lies 0.44 eV higher. Among the states within 0.1 eV of the edge, that vertical distance falls to about 0.01 eV."], "on_the_method": {"known_error": "We have no test on magnets or on bands as narrow as its electrons' and holes', whose masses depend strongly on the functional and the U, and whose real carriers often hop as small polarons."}}, "run_times": {"this_property": ["r²SCAN+U single point with band energies, 5 runs (32 atoms, 140 k-points, spin-polarised): from 25 s (bands at 22 k-points) to 94 s (bands at 320 k-points) on 16 vCPUs (AMD EPYC), summing to 5.0 min.", "BoltzTraP2, band interpolation and Boltzmann transport (32 atoms, 14 bands, 340 irreducible k-points): 6 s on 4 vCPUs (AMD EPYC).", "Together these used 80 vCPU-minutes."]}}